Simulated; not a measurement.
{"property": "capture of carriers at a defect's level", "host": "bixbyite In₂O₃", "formula": "In2O3", "space_group": "Ia-3", "defect": "Ga on a site of In next to an interstitial O", "symbol": "Ga_In–O_i", "level": "(+2/+1)", "lies_on": "site 2 of In's 2 kinds (6 O at a mean 2.19 Å in the crystal)", "method": "Every value is calculated by DFT, and not measured, in our plane-wave PAW DFT code. Each is under its method's name: the screened hybrid HSE06; DD-r²SCAN, which is r²SCAN with a share of 1/ε∞ = 0.232 of unscreened exact exchange; the middle-range hybrid HISS; or plain r²SCAN, whose gap is too narrow. The cell has 160 sites, on r²SCAN's lattice, with one mean-value k-point and smooth cutoffs centred on 510 eV (HSE06 and HISS) and 540 eV (DD-r²SCAN and r²SCAN). Each charge's start came from a search of many sites, shapes and spins in r²SCAN and HSE06, on an earlier build. HSE06 relaxed those starts. To find two states that a downhill path joins, one charge's structure is then given the other charge and relaxed. Each method relaxed both states at those spins, and followed each along the line through the minima, with closed shells kept unpolarised. Lower electronic states were searched for at both minima's structures, and not at the other points. The points take a looser SCF tolerance than the default, which moved a test's energy by under 0.2 meV. Where the carrier leaves its orbital on the defect, the difference of the two curves is extended as a straight line. Levels have Kumagai and Oba's correction (Phys. Rev. B 89, 195205), and count from that method's own band edges. The ions beyond the cell are added, as a second vibration that a point charge displaces, to the relaxation energies, Huang–Rhys factors, light, barriers and cross-sections. Cross-sections follow Alkauskas, Yan and Van de Walle (Phys. Rev. B 90, 075202), on each method's anharmonic curves. All take HSE06's electron–phonon coupling with the bands within 26 meV of the edge, uncorrected for the cell's charge, and a point charge's Sommerfeld factor at HSE06's harmonic mean mass. That analysis is by our own code. There is no spin–orbit coupling, dispersion term, vibrational entropy or narrowing of the gap by vibrations.", "lab_check": {"result": "This kind missed most of the marks that were set before it was compared with measurements. Only its levels passed. The figures are HSE06's, mostly for Si, Ge and GaN, and no gate oxide or silicon nitride was checked.", "levels": "Passed in HSE06 and DD-r²SCAN, and missed in the other two. 55 of 57 were found, and missed by 0.13 eV on average (10% of the gap), and by up to 0.67. DD-r²SCAN's missed by 0.13, HISS's by 0.18 and r²SCAN's by 0.28. Differences within a host missed by 0.14 eV, which is 90% of their mean size, though those over 0.2 eV had the right sign in 93% of pairs. The only three in oxides (Ga₂O₃ and ZnO) were all about 0.4 eV too shallow (34 to 71% of their depth). HSE06's gaps of GaN and AlN are 8% too narrow, and the other hybrids' 5 to 16% too wide. Oxides' gaps may be further off.", "relaxation_energies": "Missed. 20 were too large by 0.17 eV on average (53% of the measured mean), as an offset and not a factor, and the other hybrids' were larger still. In GaN about 0.07 eV of that comes from how the measured ones are defined. Changes within a host were good to 28%, and those over 0.1 eV had the right sign in 96% of pairs. Ten phonon energies were 37% too low, largely as they leave out the ions beyond the cell.", "light": "Missed. All 16 energies were too low, by 0.45 eV on average (17%; DD-r²SCAN's missed by 12% and HISS's by 11%) and by up to 1.3 in ZnO, though changes over 0.2 eV within a host all had the right sign. Ten widths in GaN were within 11% on average, but their order was unreliable.", "cross_sections": "Missed badly. 30 of 44 got a value. The 16 that release under three times their relaxation energy were off by a median factor of 10, and by up to 10⁵. The other 14 were off by a median factor of about 6,000, and by up to 10¹⁰ or more, nearly all too low, as were all 7 at attractive centres.", "barriers": "Missed. The cross-sections' own had a value for only 11, which missed by 0.02 eV on average, or as much as their size. Of the 16 classical barriers on the curves, 8 were under 0.1 eV, and the rest were 0.12 to 2.3 eV. So a high barrier or a small cross-section here doesn't show that the real capture is slow."}, "known_error": "A random sample, of 69 levels of 25 defects, was repeated in HSE06 in a cell about twice as large, at one k-point. In gaps over 2 eV the levels moved by 0.3% of the gap on average, the relaxation energies by 1.5% of their mean and the barriers by 5% of theirs. In narrower gaps those were 1.3%, 7% and 27%, the last mostly in a few cases. Cross-sections typically moved under twofold, but at worst by over 10⁵ (in Ge). By the later, fuller set of those repeats, about one in nine distances between the minima, and one in seven Huang–Rhys factors, moved by 10% or more. Searching 26 crossings in all coordinates changed their barriers by about 20% of their mean, and lowered 5 by over 0.1 eV. In a small cell, VASP's HSE06 repeated 172 sums of the two relaxation energies to 0.3% of their mean in the wider gaps, and to 0.5% in the narrower. In one more it ended in another electronic state, and was 55% higher. A barrier that rests on an extended curve is rough. Searching 61 defects again, with three times the random moves, found a lower state at 7 of their 183 stable charges (4%).", "definitions": "Q is the mass-weighted distance along the straight line from the higher charge's minimum (x = 0) to the lower's (x = 1). A charge's relaxation energy is its energy at the other's structure above its own minimum. Its phonon energy is from the cell's curvature along Q about that minimum, and its Huang–Rhys factor counts the phonons in its relaxation. A barrier on the curves is the least classical energy at which the two states meet, with the carrier at its band's edge. Tunnelling or a crossing off the line can make a real activation energy far lower, and a repulsive centre's field adds to it. Marcus's is (released − λ)²/4λ, for the mean relaxation energy λ, where the two are within twofold. A capture is inverted if it releases more than the final charge's relaxation energy. Light's energies are vertical ones, between the level and that band's edge. They're given where they lie in the gap and both charges keep the carrier on the defect, and don't show that it glows. A width is at half height, for a Gaussian. It takes one vibration along the line for all those in the cell, and so is narrower than they would give wherever soft and stiff ones both take part. A cross-section is for direct capture by many phonons alone, into one final structure, and is the coefficient over √(3kT/m), with the density-of-states mass. It leaves out capture through excited or hydrogen-like states, other vibrations, Auger capture and light, so a real one can be far larger. The carrier is taken to be in its band, though many oxides trap holes by themselves. A host's atom between the sites, with an empty site beside it, has sometimes just swung aside by about 1 Å, with its bonds whole. A small v is a vacancy.", "notes_with_values_in_HSE06_unless_they_name_another_method": ["In this host HSE06 traps a hole with no defect, about 0.12 eV from its band's edge. So a defect binds one only by as much as its level is deeper than that.", "Some of these results are doubtful; see the notes after them."], "band_gap_eV": {"HSE06": 2.6, "DD-r²SCAN": 3.52, "HISS": 3.55, "r²SCAN": 1.67}, "level_above_valence_band_eV": {"HSE06": 0.16, "DD-r²SCAN": 0.48, "HISS": 0.66, "r²SCAN": -0.77}, "distance_between_the_minima_u½Å": {"HSE06": 7.54, "DD-r²SCAN": 7.61, "HISS": 7.99, "r²SCAN": 7.14}, "longest_move_of_an_atom_Å": {"HSE06": 0.92, "DD-r²SCAN": 0.93, "HISS": 0.97, "r²SCAN": 0.87}, "part_of_each_relaxation_energy_from_ions_beyond_the_cell_eV": 0.22, "states": [{"charge": 2, "net_spin_μB": 0, "structure_in_HSE06": "One O lies between the sites, with 2 O at 1.42 Å and 1 Ga at 2.01 Å. One Ga lies 0.53 Å from a 6-fold site of In, with 5 O at 1.86 to 2.05 Å. Those two atoms are 2.01 Å apart. Of the host's other atoms, these have drawn apart: O–In from 2.21 to 3.22 Å.", "relaxation_is_a_rough_one_from_an_extended_curve_in": "HSE06 and r²SCAN", "relaxation_energy_eV": {"HSE06": 1.46, "DD-r²SCAN": 1.6, "HISS": 2.16, "r²SCAN": 0.53}, "phonon_energy_meV": {"HSE06": 42, "DD-r²SCAN": 43, "HISS": 47, "r²SCAN": 35}, "Huang_Rhys_factor": {"HSE06": 32.0, "DD-r²SCAN": 35.0, "HISS": 45.0, "r²SCAN": 12.0}}, {"charge": 1, "net_spin_μB": 1, "structure_in_HSE06": "One O lies between the sites, with 1 O at 1.31 Å, 1 Ga at 2.01 Å and 1 In at 2.43 Å. One Ga lies 0.36 Å from a 6-fold site of In, with 6 O at 1.90 to 2.22 Å. Those two atoms are 2.01 Å apart.", "relaxation_is_a_rough_one_from_an_extended_curve_in": "HSE06, DD-r²SCAN, HISS and r²SCAN", "relaxation_energy_eV": {"HSE06": 4.48, "DD-r²SCAN": 4.68, "HISS": 5.3, "r²SCAN": 3.75}, "phonon_energy_meV": {"HSE06": 33, "DD-r²SCAN": 34, "HISS": 34, "r²SCAN": 32}, "Huang_Rhys_factor": {"HSE06": 130.0, "DD-r²SCAN": 130.0, "HISS": 150.0, "r²SCAN": 110.0}}], "electron_capture": {"reaction": "Ga_In–O_i(+2) + e⁻ → Ga_In–O_i(+1)", "centre": "attractive", "energy_released_eV": {"HSE06": 2.45, "DD-r²SCAN": 3.04, "HISS": 2.88, "r²SCAN": 2.44}, "barrier_rests_on_an_extended_curve_in": "HSE06, DD-r²SCAN, HISS and r²SCAN", "barrier_on_the_curves_eV": {"DD-r²SCAN": "0.1 to 0.2, by where the extension begins"}, "no_cross_section": "No usable electron–phonon coupling was obtained."}, "hole_capture": {"reaction": "Ga_In–O_i(+1) + h⁺ → Ga_In–O_i(+2)", "centre": "repulsive", "energy_released_eV": {"HSE06": 0.16, "DD-r²SCAN": 0.48, "HISS": 0.66, "r²SCAN": -0.77}, "no_cross_section": "No usable electron–phonon coupling was obtained."}, "agreement_between_methods": {"the_level_lies": {"in the gap's lower half": "HSE06, DD-r²SCAN and HISS", "outside the gap": "r²SCAN"}, "the_lower_barrier_on_the_curves_is": {"the electron's": "HSE06, HISS and r²SCAN"}, "the_electron's_capture_is": {"not inverted": "HSE06, DD-r²SCAN, HISS and r²SCAN"}, "the_hole's_capture_is": {"not inverted": "HSE06, DD-r²SCAN, HISS and r²SCAN"}, "range_of_λ_among_the_hybrids_as_percent_of_its_mean": 23}, "atoms_in_HSE06": {"orbital_that_takes_the_carrier": "By Löwdin's projections at x = 0.5 and one k-point, which can make like atoms differ, it has 34% on O1 (mostly p), 33% on O3 (mostly p) and 16% on O2 (mostly p), and 2% on the half of the atoms that is furthest from the defect.", "bonds_and_near_distances_that_change_most_Å_from_+2_to_+1": ["O1–O3 1.421 → 2.580", "O3–In3 3.222 → 2.182", "O3–Ga1 2.437 → 1.964", "O5–Ga1 1.904 → 2.217", "O1–In1 2.670 → 2.435", "In2–O6 2.556 → 2.329"], "columns": "atom | place at x = 0, in Å from the defect's middle | move to x = 1, in Å | moments at x = 0 and 1, in μB | Bader charges likewise", "nearest_atoms": ["Ga1 | 0.80 0.34 0.49 | -0.26 -0.33 0.11 | 0.00 0.01 | 1.98 2.00", "O1 | -0.80 -0.34 -0.49 | -0.04 0.31 -0.35 | 0.00 0.53 | -0.20 -0.34", "O2 | -1.64 0.73 -0.89 | -0.01 0.23 -0.16 | 0.00 0.36 | -0.65 -0.48", "O3 | -1.18 -1.06 0.68 | 0.53 -0.28 0.70 | 0.00 0.02 | -0.65 -1.31", "O4 | 2.05 0.98 1.72 | -0.17 -0.14 -0.04 | 0.00 0.00 | -1.32 -1.32", "O5 | 1.42 1.41 -0.96 | -0.04 -0.07 -0.01 | 0.00 0.02 | -1.32 -1.30", "O6 | 1.53 -1.22 -0.32 | -0.07 -0.10 -0.15 | 0.00 0.00 | -1.31 -1.31", "O7 | -0.63 1.26 1.63 | -0.14 0.06 0.01 | 0.00 0.00 | -1.31 -1.31", "In1 | -2.34 -0.29 -2.67 | 0.01 -0.01 -0.08 | 0.00 0.01 | 1.99 1.99", "O8 | -3.30 -1.37 -1.09 | 0.11 0.06 0.03 | 0.00 0.01 | -1.30 -1.30", "In2 | 0.62 -2.73 -2.17 | 0.04 0.02 0.01 | 0.00 0.00 | 1.97 1.98", "In3 | 0.06 -2.88 3.03 | -0.07 0.14 -0.12 | 0.00 0.00 | 1.93 1.97"]}, "curves_in_HSE06": {"columns": "x | Q in u½Å | the cell's energy in eV above its own minimum, of Ga_In–O_i(+2) | of Ga_In–O_i(+1). Brackets mark a point that the curve leaves out, as one charge's electrons are changing their state there or before it, and a dash one that wasn't obtained.", "points": ["-0.36 | -2.70 | 2.629 | (5.255)", "-0.28 | -2.10 | 1.433 | (4.060)", "-0.20 | -1.48 | 0.628 | (3.254)", "0.00 | 0.00 | 0.000 | (2.623)", "0.12 | 0.94 | 0.139 | (2.744)", "0.25 | 1.89 | 0.426 | 2.323", "0.38 | 2.83 | 0.723 | 1.578", "0.50 | 3.77 | 0.957 | 1.062", "0.62 | 4.71 | 1.100 | 0.673", "0.75 | 5.66 | 1.153 | 0.347", "0.88 | 6.60 | 1.154 | 0.100", "1.00 | 7.54 | (1.184) | 0.000", "1.15 | 8.69 | (1.432) | 0.203", "1.26 | 9.47 | (1.864) | 0.640", "1.36 | 10.27 | (2.656) | 1.450", "1.46 | 11.00 | (3.847) | 2.662"]}, "host_crystal": {"primitive_cell_Å": ["5.0785 5.0785 5.0785", "5.0785 -5.0785 -5.0785", "-5.0785 5.0785 -5.0785"], "supercell_matrix": [[-1, 1, 0], [-1, -1, -2], [-1, -2, -1]], "nearest_image_Å": 14.4, "means_over_directions_in_r²SCAN": {"optical_permittivity": 4.31, "static_permittivity": 10.5, "mean_longitudinal_optical_phonon_meV": 70}, "masses_of_one_band_and_valley_in_HSE06": {"electron": {"density_of_states": 0.22, "harmonic_mean": 0.22}, "hole": {"density_of_states": 5.0, "harmonic_mean": 4.4}}}, "notes_on_the_results": {"notes_with_values_in_HSE06_unless_they_name_another_method": ["This Ga_In–O_i(+2) lies 0.56 eV above the lowest that was found at that charge, and so is metastable. The level between the two charges' lowest states is at 0.72 eV from the valence band's edge.", "At the other charge's structure Ga_In–O_i(+2) has a lower electronic state than the one whose values are given: by 0.82 eV in DD-r²SCAN (net spin 2 μB) and 0.93 eV in HISS (net spin 2 μB).", "In HSE06, DD-r²SCAN and HISS an atom moves by over 0.6 Å, so one straight vibration describes the change only roughly.", "In r²SCAN the level lies outside the gap, so one of the two charges would give up its carrier to a band.", "In r²SCAN a curve has a hump between the minima, so the straight line is a poor path, and its barriers, phonon energies and cross-sections may be far off.", "With no defect, this host traps two holes in HSE06 as an O–O bond, and this level is little deeper than that, if at all. "]}, "run_times": ["HSE06 relaxation and search for lower electronic states in our DFT code, 4 runs (161 atoms): 25 to 33 s each on one H100.", "HSE06 in our DFT code: both charges' relaxations, the points of both curves, and the searches for lower electronic states (161 atoms): 324 s on one H100.", "HSE06 relaxation of the perfect supercell, and band edges in the primitive cell, in our DFT code (160 atoms): 18 s on one H200.", "DD-r²SCAN in our DFT code: both charges' relaxations, the points of both curves, and the searches for lower electronic states (161 atoms): 426 s on one H100.", "DD-r²SCAN relaxation of the perfect supercell, and band edges in the primitive cell, in our DFT code (160 atoms): 17 s on one H100.", "HISS in our DFT code: both charges' relaxations, the points of both curves, and the searches for lower electronic states (161 atoms): 401 s on one H100.", "HISS relaxation of the perfect supercell, and band edges in the primitive cell, in our DFT code (160 atoms): 38 s on one H200.", "r²SCAN in our DFT code: both charges' relaxations, the points of both curves, and the searches for lower electronic states (161 atoms): 1,253 s on 32 vCPUs (Intel Xeon 6975P-C).", "r²SCAN relaxation of the perfect supercell, and band edges in the primitive cell, in our DFT code (160 atoms): 28 s on 32 vCPUs (AMD EPYC)."]}